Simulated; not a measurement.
{"formula": "TlBiSe2", "space_group": "R-3m", "property": "quasiparticle band gap", "method": {"name": "G₀W₀ from r²SCAN, without phonons or spin–orbit coupling", "program": "dft", "known_error": "In our tests on nine simple compounds of Tl, Pb or Bi, G₀W₀ from r²SCAN was 0.7 eV too wide on average without spin–orbit coupling."}, "notes": ["Spin–orbit coupling on Bi and Tl can narrow the gap by tenths of an eV or more where their p or d states form a band edge, above all a degenerate one.", "The DFT code gives the quasiparticle levels, and our own scripts extrapolate them in plane waves and k-points and interpolate them onto a denser mesh of k-points.", "The remaining notes are on the crystal's structure and ground state.", "The ground state's two gaps alone don't show whether spin–orbit coupling has inverted the bands."], "caution": "Some of these results are doubtful; see the notes after them.", "values": {"band_gap_eV": 0.61, "gap_type": "direct", "valence_top_at": "Γ", "conduction_bottom_at": "Γ", "least_direct_gap_eV": 0.61, "numerical_error_eV": 0.06, "quasiparticle_weight_at_valence_top": 0.76, "quasiparticle_weight_at_conduction_bottom": 0.77, "gap_between_the_same_states_in_r²SCAN_eV": 0.38, "gap_between_the_same_states_with_bare_exchange_eV": 4.1, "band_gap_with_spin_orbit_eV": null}, "structure": {"cell": {"a": 4.248, "c": 22.634}, "sites": [["Tl", "3a", 0, 0, 0], ["Bi", "3b", 0, 0, 0.5], ["Se", "6c", 0, 0, 0.2396]], "relaxed_in": "r²SCAN+rVV10", "starting_structure": "a calculated one from the Materials Project"}, "ground_state": {"method": "r²SCAN+rVV10", "program": "dft", "energy_above_hull_meV_per_atom": 0, "band_gap_eV": 0.34, "band_gap_with_spin_orbit_eV": 0.18, "magnetic_order": "none"}, "notes_on_the_results": {"notes": ["G₀W₀ starts from r²SCAN without rVV10, whose gap on this structure is 0.38 eV.", "On 108 k-points, with the screening and the empty bands cut off at 100 eV, G₀W₀'s gap is an unconverged 0.45 eV. Extrapolating the mesh, from 49 and 108 points, changes that by +0.01 eV. Extrapolating the basis, by runs with harder PAW files and cutoffs of up to 400 eV on a coarser mesh, and by a remainder that is fitted to higher cutoffs in small cells, changes it by +0.15 eV. The numerical error is about ±0.06 eV, mostly from the basis.", "The gap with spin–orbit coupling isn't given as a value. The coupling leaves r²SCAN with a least direct gap of 0.16 eV, too narrow to rule out an inversion of the bands. Adding its shifts all the same would leave 0.40 eV, which may be far out. If the bands are inverted, the shifts go to the wrong states, and that figure is too wide by about twice r²SCAN's inverted gap."]}, "run_times": {"this_property": ["G₀W₀@r²SCAN quasiparticle energies with their ground state, 5 runs (4 atoms): from 7 s (4 k-points, 298 bands, 100 eV screening cutoff) to 32 s (108 k-points, 298 bands, 100 eV screening cutoff) on 4 vCPUs (Intel Xeon), summing to 92 s.", "G₀W₀@r²SCAN quasiparticle energies with their ground state (4 atoms, 4 k-points, 2,180 bands, 400 eV screening cutoff): 21 s on 16 vCPUs (Intel Xeon).", "r²SCAN+rVV10 single point with band energies (4 atoms, 242 k-points, bands at 21 k-points): 14 s on 4 vCPUs (Intel Xeon Platinum 8259CL).", "r²SCAN single point, 2 runs (4 atoms): 5 s (81 k-points) and 6 s (392 k-points) on 4 vCPUs (AMD EPYC).", "r²SCAN single point with band energies, 3 runs (4 atoms, 242 k-points): from 6 s (bands at 3 k-points) to 12 s (bands at 150 k-points) on 4 vCPUs (AMD EPYC), summing to 25 s.", "r²SCAN+SOC single point with band energies (4 atoms, 196 k-points, with a search for the band edges over many further k-points): 5 s on 16 vCPUs (AMD EPYC).", "r²SCAN+SOC single point with band energies (4 atoms, 196 k-points, bands at 7 k-points): 9 s on 4 vCPUs (AMD EPYC 9R45).", "r²SCAN single point with band energies (4 atoms, 196 k-points, bands at 7 k-points): 6 s on 4 vCPUs (Intel Xeon 6975P-C).", "Together these used 17 vCPU-minutes."]}}